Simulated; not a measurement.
{"molecule": "HfF4(NH3)", "what": "The cross section and rate for the ionisation of amminetetrafluorohafnium by electrons, with its polarisability, in the gas", "formula": "H3F4HfN", "ligands": {"NH3": "ammine"}, "about": "Each species is calculated as one molecule in vacuum, in its lowest form found. Molecules are chosen to fill series, and some have never been made.", "series": ["The ions of MF4(NH3), in the gas", "The ions of HfF4L (L neutral), in the gas", "The ions of HfFₙ(NH3), in the gas"], "method": {"structure": "The lowest form found of the neutral, a singlet, from starts that the learned potential OrbMol-v2 proposed. It was relaxed in ωB97X-D3(BJ), in PySCF.", "cross_section": "The binary-encounter-Bethe (BEB) model of Kim and Rudd (Phys. Rev. A 50, 3954), a formula with no fitted constant, on the binding and kinetic energies of Hartree–Fock orbitals from PySCF 2.15.1. Those are in def2-TZVP. The level with the largest share (93%) of the orbital that ωB97X-D3(BJ)'s ion lacks is moved to ωB97M-V's vertical ionisation energy, as is any that lies above that, and the others keep Hartree–Fock's energies, which are often too deep. The rates depend strongly on those levels, so they're rougher than the peak. It's the total over all the ions that a collision gives, but leaves out excitation followed by autoionisation. Orbitals of like energies are listed together. Atoms beyond Ne have that basis uncontracted, and SBKJC core potentials, after Huo and Kim (Chem. Phys. Lett. 319, 576). Ionisation from those cores is left out.", "on_G₀W₀'s_levels": "The same sum, on ωB97X-D3(BJ)'s orbitals in that basis, with their binding energies from PySCF's G₀W₀ (density-fitted, by analytic continuation), and with no level moved. Each estimates a band of the photoelectron spectrum, without spin–orbit coupling, though beyond about 20 eV a real band often breaks up into satellites. Levels that DFT puts deeper than 40 eV only keep DFT's energies, and are marked so. A level's make-up is Löwdin's, in the free atoms' orbitals.", "dipole_and_polarisability": "ωB97M-V without its VV10 term, in PySCF, with all electrons in x2c-TZVPPall and diffuse functions. The polarisability is the electronic part alone, from the dipole in small static fields."}, "checks_against_measurements": ["On 1 measured peak cross section of a transition metal's compound, BEB on Hartree–Fock's levels is off by 0.30 Å² (2.0%), but that is too few to judge. BEB on G₀W₀'s levels is off by 9.7%.", "The rates, and the cross sections away from the peak, aren't checked.", "On 23 measured first photoelectron bands of transition metals' compounds (mostly closed shells), G₀W₀ is off by a mean of 0.25 eV (2.6%) and at most 0.7 eV, which passes the limit of 5% that was set beforehand. Their deeper levels aren't checked.", "On 16 measured polarisabilities (of hydrides, halides, three metallocenes and OsO4), ωB97M-V is off by a mean of 0.31 Å³ (3.6%), which passes the limit of 6% that was set beforehand, as do its trends. It had no case like this one, so this counts as unchecked."], "vertical_ionisation_energy_eV": {"ωB97M-V": 12.99, "PBE0-D3(BJ)": 12.55, "r²SCAN-D4": 12.03, "B2GP-PLYP-D3(BJ)": 13.13, "CCSD(T)": 13.27}, "Hartree–Fock_orbitals_[binding_eV,kinetic_eV,electrons]": [[14.8, 53.6, 2, "moved to the ionisation energy"], [16.3, 83.4, 4], [16.8, 82.5, 8], [17.4, 75.5, 4], [17.9, 76.4, 6], [18.1, 80.2, 2], [19.7, 37.4, 4], [33.6, 49.6, 2], [40.6, 101.2, 6], [41.8, 105.0, 2], [47.3, 49.2, 6], [83.1, 33.2, 2], [425.4, 601.8, 2], [714.5, 1013.4, 8]], "BEB_cross_section_Å²": {"15 eV": 0.105, "20 eV": 1.07, "30 eV": 4.07, "50 eV": 7.31, "70 eV": 8.77, "100 eV": 9.47, "200 eV": 8.72, "500 eV": 5.75, "1000 eV": 3.66}, "its_peak": {"eV": 114, "Å²": 9.52}, "BEB_rate_coefficient_for_Maxwellian_electrons_m³_per_s": {"kT = 2 eV": {"value": 2.3e-17, "with_the_methods'_highest_and_lowest_ionisation_energies": [2.1e-17, 3.3e-17]}, "kT = 3 eV": {"value": 3.8e-16, "with_the_methods'_highest_and_lowest_ionisation_energies": [3.6e-16, 4.6e-16]}, "kT = 5 eV": {"value": 4.5e-15, "with_the_methods'_highest_and_lowest_ionisation_energies": [4.4e-15, 5e-15]}, "kT = 10 eV": {"value": 3.8e-14, "with_the_methods'_highest_and_lowest_ionisation_energies": [3.8e-14, 4e-14]}}, "on_G₀W₀'s_levels": {"G₀W₀_levels_[binding_eV,kinetic_eV,electrons,make-up]": [[13.4, 64.1, 2, "54% N 2p, 38% F 2p"], [14.1, 85.6, 4, "99% F 2p"], [14.6, 83.7, 8, "97% F 2p"], [15.2, 75.0, 4, "84% F 2p"], [15.7, 68.5, 2, "68% F 2p, 22% N 2p"], [15.7, 77.6, 6, "84% F 2p"], [18.8, 37.3, 4, "65% N 2p, 30% H 1s"], [29.8, 50.4, 2, "60% N 2s, 34% H 1s"], [35.5, 106.6, 8, "87% F 2s"], [42.5, 44.8, 6, "91% Hf 5p", "DFT's"], [74.3, 33.6, 2, "98% Hf 5s", "DFT's"], [393.9, 601.4, 2, "100% N 1s", "DFT's"], [672.9, 1012.9, 8, "100% F 1s", "DFT's"]], "BEB_cross_section_Å²": {"15 eV": 0.161, "20 eV": 2.07, "30 eV": 5.53, "50 eV": 9.19, "70 eV": 10.7, "100 eV": 11.4, "200 eV": 10.2, "500 eV": 6.65, "1000 eV": 4.21}, "its_peak": {"eV": 106, "Å²": 11.4}, "BEB_rate_coefficient_for_Maxwellian_electrons_m³_per_s": {"kT = 2 eV": 4.5e-17, "kT = 3 eV": 6.9e-16, "kT = 5 eV": 7.2e-15, "kT = 10 eV": 5.3e-14}, "agreement": "Its first level, at 13.39 eV, is 3% above ωB97M-V's vertical ionisation energy. Its peak is 19% above that on Hartree–Fock's levels, and its rate at kT = 3 eV is 82% above theirs."}, "in_ωB97M-V": {"dipole_moment_D": 5.6, "mean_polarisability_Å³": 6.98}, "atoms_in_ωB97X-D3(BJ)_Å": "Hf 0.000 0.000 0.000; F 1.189 -1.345 -0.705; F -0.397 1.501 -1.144; F -1.668 -0.945 -0.091; F 0.082 0.343 1.896; N 2.109 1.189 0.125; H 2.076 2.042 -0.425; H 2.868 0.615 -0.228; H 2.324 1.441 1.085", "run_times": ["ωB97X-D3(BJ) relaxations of a neutral species, with its vibrations, and its single points in four functionals and with spin–orbit coupling, and its ions at that structure, its Hartree–Fock orbitals and its dipole in small fields, in PySCF (9 atoms): 431 s on 8 vCPUs (AMD EPYC).", "ωB97X-D3(BJ) single points of a neutral and its cation, with the neutral's Hartree–Fock orbitals and G0W0 levels, in PySCF (9 atoms): 54 s on 4 vCPUs (Intel Xeon)."]}